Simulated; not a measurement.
{"formula": "Sr3Pd7Sb2", "space_group": "P2/m", "property": "electric field gradients and quadrupole couplings", "method": {"name": "r²SCAN", "program": "our DFT code", "known_error": "In our tests on 74 crystals, 83 quadrupole couplings of various elements lay typically 10% from the measured ones, and within 25% four times in five, though small ones can be far off."}, "notes": ["The gradients are for atoms at rest. Vzz is the tensor's principal value of largest size. A coupling is the size of eQVzz/h, for the isotope's tabulated quadrupole moment Q (Stone, IAEA, INDC(NDS)-0833, 2021). A site's number counts its element's sites in the structure's order.", "Spin–orbit coupling is left out, which can move the gradients at and beside Sb. In our tests it moved some heavy elements' by next to nothing, and Bi's in Bi₂Se₃ by over half."], "caution": "Some of these results are doubtful; see the notes after them.", "values": {"sites": {"Sr1": {"Vzz_1e21_V_per_m2": -3.22, "asymmetry": 0.25, "isotope": "87Sr", "quadrupole_coupling_size_MHz": 23.7, "highest_NQR_line_MHz": 3.94}, "Sr2": {"Vzz_1e21_V_per_m2": 3.95, "asymmetry": 0.52, "isotope": "87Sr", "quadrupole_coupling_size_MHz": 29.1, "highest_NQR_line_MHz": 4.74}, "Pd1": {"Vzz_1e21_V_per_m2": 5.03, "asymmetry": 0.86, "isotope": "105Pd", "quadrupole_coupling_size_MHz": 80.3, "highest_NQR_line_MHz": 21.7}, "Pd2": {"Vzz_1e21_V_per_m2": -9.29, "asymmetry": 0.3, "isotope": "105Pd", "quadrupole_coupling_size_MHz": 148, "highest_NQR_line_MHz": 43.8}, "Pd3": {"Vzz_1e21_V_per_m2": -10.8, "asymmetry": 0.3, "isotope": "105Pd", "quadrupole_coupling_size_MHz": 172, "highest_NQR_line_MHz": 50.8}, "Pd4": {"Vzz_1e21_V_per_m2": 6.25, "asymmetry": 0.93, "isotope": "105Pd", "quadrupole_coupling_size_MHz": 99.8, "highest_NQR_line_MHz": 26.7}, "Sb": {"Vzz_1e21_V_per_m2": -11.5, "asymmetry": 0.9, "Vzz_axis": "along a (towards a neighbouring Pd)", "isotope": "121Sb", "quadrupole_coupling_size_MHz": 151, "highest_NQR_line_MHz": 40.7}}}, "structure": {"cell": {"a": 5.115, "b": 4.485, "c": 11.907, "beta": 96.53}, "sites": [["Sr", "1a", 0, 0, 0], ["Sr", "2m", 0.2211, 0, 0.3642], ["Pd", "1e", 0.5, 0.5, 0], ["Pd", "2m", 0.4639, 0, 0.8556], ["Pd", "2n", 0.2123, 0.5, 0.1806], ["Pd", "2n", 0.2705, 0.5, 0.5518], ["Sb", "2n", 0.2637, 0.5, 0.7716]], "relaxed_in": "r²SCAN", "starting_structure": "a calculated one from the Alexandria database"}, "ground_state": {"method": "r²SCAN", "program": "our DFT code", "energy_above_hull_meV_per_atom": 65, "magnetic_order": "none"}, "notes_on_the_results": {"notes": ["By Löwdin's projections, Sb's p orbital along the axis of Vzz holds 1.22 electrons, and the two across it 1.12 each on average. These counts move charge from anions to cations, so they compare only between sites with like neighbours, and to about 0.03 electron. In our tests an imbalance of under 0.2 electron followed the gradient poorly.", "The gradient at Pd1, Pd2, Pd3 and Pd4 is what is left of large parts that cancel. In our repeats of gradients over 0.3 × 10²¹ V/m² that passed our other checks, our DFT code's and VASP's sizes differed by over a quarter at 3 of 36 sites of Pd and 12 of 55 of Pt.", "At Sr1, Sr2, Pd1, Pd2, Pd3 and Pd4, a coarser mesh of k-points may change the gradient by up to a quarter, or by 0.04 × 10²¹ V/m² where it is small.", "Where the asymmetry is near 1, Vzz's sign and axis say little."]}, "run_times": {"this_property": ["Our DFT code, r²SCAN single point with electric field gradients, 2 runs (12 atoms): 14 s (336 k-points) and 41 s (720 k-points) on 16 vCPUs (Intel Xeon).", "Our DFT code, r²SCAN single point (12 atoms, 336 k-points): 41 s on 16 vCPUs (Intel Xeon).", "Together these used 26 vCPU-minutes."]}}